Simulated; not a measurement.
{"series": "A molecule breaks one of a surface atom's bonds (the proton's relay: H₂O; the surface: Si(100)-(2×1), with one NH₂ and one H on each dimer, and every NH₂ on the same side of the row; the site: 1; the bond: to NH₂; the atom's end groups: (NH₂); the atom's bonds to the solid: 3)", "what_changes": "the etchant", "about": "These values are gathered from the members' own records, and the series may have further members that aren't given here. A pair of members is compared in the methods that have both. The methods disagree on it if two put it in opposite orders, each by more than any stated margin, and it's otherwise too close to tell if one is within that margin. Signs are counted likewise. A percentage is null where the mean size is within the margin. Agreement between methods doesn't show that they're right.", "quantities": [{"quantity": "the barrier from the lowest earlier minimum on the surface to the saddle, in eV", "methods_and_checks": ["Plane-wave PAW DFT on slabs in VASP 6.6.1, with no zero-point terms. A learned potential proposed the structures, r²SCAN+rVV10 converged them, and any other method is a single point on those. Where 17 saddles from the same search were set against experiments, mostly for small molecules on silicon and metals, r²SCAN+rVV10's energy from the gas was off by 0.38 eV on average (70% of their mean size), and too low in 16. Against seven measured activation energies of eliminations from silanes, halodisilanes and germanes in the gas, r²SCAN+rVV10 with zero-point terms was off by 0.18 eV on average (8%), and missed our mark on the changes between like reactions (0.28 eV off, or about 100% of their mean size). On those molecules ωB97M-V (7%) and CCSD(T) (5%) met our marks. The highest step of one atom's removal didn't predict the measured activation energies of eight whole etches of Si and SiO₂, and missed our mark. Three of those, all by halogens or their atoms, had a stage for which no path to a stable product was found, and the other five were off by 0.8 eV on average (about 80%). These checks, and any counts of repeated searches, are from calculations in our DFT code, another code. The quickest 26 of 28 steps that were searched afresh in both codes had the same sort of outcome, though in one a search found only a part of the path. Their r²SCAN+rVV10 barriers and other energies differed by a mean 0.018 eV (under 2%), and by at most 0.05 eV but for two reaction energies (0.13 and 0.28 eV), whose searches probably found different products. The other 2 weren't compared. RPBE has no dispersion term, so can put a state that dispersion binds, as it does a large adsorbed molecule, far too high. The methods' agreement is therefore also counted without it. A value “on a cluster” is a hybrid's on the slab, corrected to the named method on a cluster that is cut from it, and so isn't independent of that hybrid's."], "members": [{"member": "HF", "r²SCAN+rVV10": 0.53, "CCSD(T) on a cluster": 0.75, "HSE06-D3(BJ)": 0.61, "rev-vdW-DF2": 0.48, "RPBE": 0.46, "ωB97M-V on a cluster": 0.68}, {"member": "H₂O", "r²SCAN+rVV10": 0.9, "HSE06-D3(BJ)": 0.99, "rev-vdW-DF2": 0.83, "RPBE": 1.02, "ωB97M-V on a cluster": 1.1}], "agreement": {"margin": 0.03, "all methods but CCSD(T) on a cluster and RPBE and ωB97M-V on a cluster": {"on_each_member's_sign": {"agree": 2, "disagree": 0}, "on_each_pair's_order": {"agree": 1, "disagree": 0}}, "all methods": {"on_each_member's_sign": {"agree": 2, "disagree": 0}, "on_each_pair's_order": {"agree": 1, "disagree": 0}}, "HSE06-D3(BJ) against r²SCAN+rVV10": {"on_each_member's_sign": {"agree": 2, "disagree": 0}, "on_each_pair's_order": {"agree": 1, "disagree": 0}, "mean_difference": 0.085, "mean_absolute_difference_as_percent_of_the_mean_size": 11.9, "mean_absolute_difference_in_changes_between_members_as_percent_of_their_mean_size": 2.7}, "rev-vdW-DF2 against r²SCAN+rVV10": {"on_each_member's_sign": {"agree": 2, "disagree": 0}, "on_each_pair's_order": {"agree": 1, "disagree": 0}, "mean_difference": -0.06, "mean_absolute_difference_as_percent_of_the_mean_size": 8.4, "mean_absolute_difference_in_changes_between_members_as_percent_of_their_mean_size": 5.4}, "RPBE against r²SCAN+rVV10": {"on_each_member's_sign": {"agree": 2, "disagree": 0}, "on_each_pair's_order": {"agree": 1, "disagree": 0}, "mean_difference": 0.025, "mean_absolute_difference_as_percent_of_the_mean_size": 13.3, "mean_absolute_difference_in_changes_between_members_as_percent_of_their_mean_size": 51.4}, "ωB97M-V on a cluster against r²SCAN+rVV10": {"on_each_member's_sign": {"agree": 2, "disagree": 0}, "on_each_pair's_order": {"agree": 1, "disagree": 0}, "mean_difference": 0.175, "mean_absolute_difference_as_percent_of_the_mean_size": 24.5, "mean_absolute_difference_in_changes_between_members_as_percent_of_their_mean_size": 13.5}}}, {"quantity": "the largest rise on the whole way from the reactants to the products, any desorption included, in eV", "methods_and_checks": ["Plane-wave PAW DFT on slabs in VASP 6.6.1, with no zero-point terms. A learned potential proposed the structures, r²SCAN+rVV10 converged them, and any other method is a single point on those. Where 17 saddles from the same search were set against experiments, mostly for small molecules on silicon and metals, r²SCAN+rVV10's energy from the gas was off by 0.38 eV on average (70% of their mean size), and too low in 16. Against seven measured activation energies of eliminations from silanes, halodisilanes and germanes in the gas, r²SCAN+rVV10 with zero-point terms was off by 0.18 eV on average (8%), and missed our mark on the changes between like reactions (0.28 eV off, or about 100% of their mean size). On those molecules ωB97M-V (7%) and CCSD(T) (5%) met our marks. The highest step of one atom's removal didn't predict the measured activation energies of eight whole etches of Si and SiO₂, and missed our mark. Three of those, all by halogens or their atoms, had a stage for which no path to a stable product was found, and the other five were off by 0.8 eV on average (about 80%). These checks, and any counts of repeated searches, are from calculations in our DFT code, another code. The quickest 26 of 28 steps that were searched afresh in both codes had the same sort of outcome, though in one a search found only a part of the path. Their r²SCAN+rVV10 barriers and other energies differed by a mean 0.018 eV (under 2%), and by at most 0.05 eV but for two reaction energies (0.13 and 0.28 eV), whose searches probably found different products. The other 2 weren't compared. RPBE has no dispersion term, so can put a state that dispersion binds, as it does a large adsorbed molecule, far too high. The methods' agreement is therefore also counted without it. A value “on a cluster” is a hybrid's on the slab, corrected to the named method on a cluster that is cut from it, and so isn't independent of that hybrid's."], "members": [{"member": "HF", "note": "It includes the relay's own desorption.", "r²SCAN+rVV10": 0.76, "CCSD(T) on a cluster": 0.75, "HSE06-D3(BJ)": 0.72, "rev-vdW-DF2": 0.71, "RPBE": 0.46, "ωB97M-V on a cluster": 0.71}, {"member": "H₂O", "r²SCAN+rVV10": 0.9, "HSE06-D3(BJ)": 0.99, "rev-vdW-DF2": 0.83, "RPBE": 1.02, "ωB97M-V on a cluster": 1.1}], "agreement": {"margin": 0.03, "all methods but CCSD(T) on a cluster and RPBE and ωB97M-V on a cluster": {"on_each_member's_sign": {"agree": 2, "disagree": 0}, "on_each_pair's_order": {"agree": 1, "disagree": 0}}, "all methods": {"on_each_member's_sign": {"agree": 2, "disagree": 0}, "on_each_pair's_order": {"agree": 1, "disagree": 0}}, "HSE06-D3(BJ) against r²SCAN+rVV10": {"on_each_member's_sign": {"agree": 2, "disagree": 0}, "on_each_pair's_order": {"agree": 1, "disagree": 0}, "mean_difference": 0.025, "mean_absolute_difference_as_percent_of_the_mean_size": 7.8, "mean_absolute_difference_in_changes_between_members_as_percent_of_their_mean_size": 92.9}, "rev-vdW-DF2 against r²SCAN+rVV10": {"on_each_member's_sign": {"agree": 2, "disagree": 0}, "on_each_pair's_order": {"agree": 1, "disagree": 0}, "mean_difference": -0.06, "mean_absolute_difference_as_percent_of_the_mean_size": 7.2, "mean_absolute_difference_in_changes_between_members_as_percent_of_their_mean_size": 14.3}, "RPBE against r²SCAN+rVV10": {"on_each_member's_sign": {"agree": 2, "disagree": 0}, "on_each_pair's_order": {"agree": 1, "disagree": 0}, "mean_difference": -0.09, "mean_absolute_difference_as_percent_of_the_mean_size": 25.3, "mean_absolute_difference_in_changes_between_members_as_percent_of_their_mean_size": 300.0}, "ωB97M-V on a cluster against r²SCAN+rVV10": {"on_each_member's_sign": {"agree": 2, "disagree": 0}, "on_each_pair's_order": {"agree": 1, "disagree": 0}, "mean_difference": 0.075, "mean_absolute_difference_as_percent_of_the_mean_size": 15.1, "mean_absolute_difference_in_changes_between_members_as_percent_of_their_mean_size": 178.6}}}, {"quantity": "the saddle's energy from the gas, in eV", "methods_and_checks": ["Plane-wave PAW DFT on slabs in VASP 6.6.1, with no zero-point terms. A learned potential proposed the structures, r²SCAN+rVV10 converged them, and any other method is a single point on those. Where 17 saddles from the same search were set against experiments, mostly for small molecules on silicon and metals, r²SCAN+rVV10's energy from the gas was off by 0.38 eV on average (70% of their mean size), and too low in 16. Against seven measured activation energies of eliminations from silanes, halodisilanes and germanes in the gas, r²SCAN+rVV10 with zero-point terms was off by 0.18 eV on average (8%), and missed our mark on the changes between like reactions (0.28 eV off, or about 100% of their mean size). On those molecules ωB97M-V (7%) and CCSD(T) (5%) met our marks. The highest step of one atom's removal didn't predict the measured activation energies of eight whole etches of Si and SiO₂, and missed our mark. Three of those, all by halogens or their atoms, had a stage for which no path to a stable product was found, and the other five were off by 0.8 eV on average (about 80%). These checks, and any counts of repeated searches, are from calculations in our DFT code, another code. The quickest 26 of 28 steps that were searched afresh in both codes had the same sort of outcome, though in one a search found only a part of the path. Their r²SCAN+rVV10 barriers and other energies differed by a mean 0.018 eV (under 2%), and by at most 0.05 eV but for two reaction energies (0.13 and 0.28 eV), whose searches probably found different products. The other 2 weren't compared. RPBE has no dispersion term, so can put a state that dispersion binds, as it does a large adsorbed molecule, far too high. The methods' agreement is therefore also counted without it. A value “on a cluster” is a hybrid's on the slab, corrected to the named method on a cluster that is cut from it, and so isn't independent of that hybrid's."], "members": [{"member": "HF", "r²SCAN+rVV10": -0.91, "CCSD(T) on a cluster": -0.46, "HSE06-D3(BJ)": -0.72, "rev-vdW-DF2": -0.88, "RPBE": -0.13, "ωB97M-V on a cluster": -0.6}, {"member": "H₂O", "r²SCAN+rVV10": -0.26, "HSE06-D3(BJ)": -0.09, "rev-vdW-DF2": -0.27, "RPBE": 0.66, "ωB97M-V on a cluster": 0.02}], "agreement": {"margin": 0.03, "all methods but CCSD(T) on a cluster and RPBE and ωB97M-V on a cluster": {"on_each_member's_sign": {"agree": 2, "disagree": 0}, "on_each_pair's_order": {"agree": 1, "disagree": 0}}, "all methods": {"on_each_member's_sign": {"agree": 1, "disagree": 1}, "on_each_pair's_order": {"agree": 1, "disagree": 0}}, "HSE06-D3(BJ) against r²SCAN+rVV10": {"on_each_member's_sign": {"agree": 2, "disagree": 0}, "on_each_pair's_order": {"agree": 1, "disagree": 0}, "mean_difference": 0.18, "mean_absolute_difference_as_percent_of_the_mean_size": 30.8, "mean_absolute_difference_in_changes_between_members_as_percent_of_their_mean_size": 3.1}, "rev-vdW-DF2 against r²SCAN+rVV10": {"on_each_member's_sign": {"agree": 2, "disagree": 0}, "on_each_pair's_order": {"agree": 1, "disagree": 0}, "mean_difference": 0.01, "mean_absolute_difference_as_percent_of_the_mean_size": 3.4, "mean_absolute_difference_in_changes_between_members_as_percent_of_their_mean_size": 6.2}, "RPBE against r²SCAN+rVV10": {"on_each_member's_sign": {"agree": 1, "disagree": 1}, "on_each_pair's_order": {"agree": 1, "disagree": 0}, "mean_difference": 0.85, "mean_absolute_difference_as_percent_of_the_mean_size": 145.3, "mean_absolute_difference_in_changes_between_members_as_percent_of_their_mean_size": 21.5}, "ωB97M-V on a cluster against r²SCAN+rVV10": {"on_each_member's_sign": {"agree": 1, "disagree": 0, "too_close_to_tell": 1}, "on_each_pair's_order": {"agree": 1, "disagree": 0}, "mean_difference": 0.295, "mean_absolute_difference_as_percent_of_the_mean_size": 50.4, "mean_absolute_difference_in_changes_between_members_as_percent_of_their_mean_size": 4.6}}}, {"quantity": "the adsorption energy, in eV", "methods_and_checks": ["Plane-wave PAW DFT on slabs in VASP 6.6.1, with no zero-point terms. A learned potential proposed the structures, r²SCAN+rVV10 converged them, and any other method is a single point on those. Where 17 saddles from the same search were set against experiments, mostly for small molecules on silicon and metals, r²SCAN+rVV10's energy from the gas was off by 0.38 eV on average (70% of their mean size), and too low in 16. Against seven measured activation energies of eliminations from silanes, halodisilanes and germanes in the gas, r²SCAN+rVV10 with zero-point terms was off by 0.18 eV on average (8%), and missed our mark on the changes between like reactions (0.28 eV off, or about 100% of their mean size). On those molecules ωB97M-V (7%) and CCSD(T) (5%) met our marks. The highest step of one atom's removal didn't predict the measured activation energies of eight whole etches of Si and SiO₂, and missed our mark. Three of those, all by halogens or their atoms, had a stage for which no path to a stable product was found, and the other five were off by 0.8 eV on average (about 80%). These checks, and any counts of repeated searches, are from calculations in our DFT code, another code. The quickest 26 of 28 steps that were searched afresh in both codes had the same sort of outcome, though in one a search found only a part of the path. Their r²SCAN+rVV10 barriers and other energies differed by a mean 0.018 eV (under 2%), and by at most 0.05 eV but for two reaction energies (0.13 and 0.28 eV), whose searches probably found different products. The other 2 weren't compared. RPBE has no dispersion term, so can put a state that dispersion binds, as it does a large adsorbed molecule, far too high. The methods' agreement is therefore also counted without it. A value “on a cluster” is a hybrid's on the slab, corrected to the named method on a cluster that is cut from it, and so isn't independent of that hybrid's."], "members": [{"member": "HF", "r²SCAN+rVV10": -1.44, "CCSD(T) on a cluster": -1.21, "HSE06-D3(BJ)": -1.33, "rev-vdW-DF2": -1.37, "RPBE": -0.59, "ωB97M-V on a cluster": -1.28}, {"member": "H₂O", "r²SCAN+rVV10": -1.16, "HSE06-D3(BJ)": -1.09, "rev-vdW-DF2": -1.1, "RPBE": -0.36, "ωB97M-V on a cluster": -1.07}], "agreement": {"margin": 0.03, "all methods but CCSD(T) on a cluster and RPBE and ωB97M-V on a cluster": {"on_each_member's_sign": {"agree": 2, "disagree": 0}, "on_each_pair's_order": {"agree": 1, "disagree": 0}}, "all methods": {"on_each_member's_sign": {"agree": 2, "disagree": 0}, "on_each_pair's_order": {"agree": 1, "disagree": 0}}, "HSE06-D3(BJ) against r²SCAN+rVV10": {"on_each_member's_sign": {"agree": 2, "disagree": 0}, "on_each_pair's_order": {"agree": 1, "disagree": 0}, "mean_difference": 0.09, "mean_absolute_difference_as_percent_of_the_mean_size": 6.9, "mean_absolute_difference_in_changes_between_members_as_percent_of_their_mean_size": 14.3}, "rev-vdW-DF2 against r²SCAN+rVV10": {"on_each_member's_sign": {"agree": 2, "disagree": 0}, "on_each_pair's_order": {"agree": 1, "disagree": 0}, "mean_difference": 0.065, "mean_absolute_difference_as_percent_of_the_mean_size": 5.0, "mean_absolute_difference_in_changes_between_members_as_percent_of_their_mean_size": 3.6}, "RPBE against r²SCAN+rVV10": {"on_each_member's_sign": {"agree": 2, "disagree": 0}, "on_each_pair's_order": {"agree": 1, "disagree": 0}, "mean_difference": 0.825, "mean_absolute_difference_as_percent_of_the_mean_size": 63.5, "mean_absolute_difference_in_changes_between_members_as_percent_of_their_mean_size": 17.9}, "ωB97M-V on a cluster against r²SCAN+rVV10": {"on_each_member's_sign": {"agree": 2, "disagree": 0}, "on_each_pair's_order": {"agree": 1, "disagree": 0}, "mean_difference": 0.125, "mean_absolute_difference_as_percent_of_the_mean_size": 9.6, "mean_absolute_difference_in_changes_between_members_as_percent_of_their_mean_size": 25.0}}}, {"quantity": "the reaction energy, in eV", "methods_and_checks": ["Plane-wave PAW DFT on slabs in VASP 6.6.1, with no zero-point terms. A learned potential proposed the structures, r²SCAN+rVV10 converged them, and any other method is a single point on those. Where 17 saddles from the same search were set against experiments, mostly for small molecules on silicon and metals, r²SCAN+rVV10's energy from the gas was off by 0.38 eV on average (70% of their mean size), and too low in 16. Against seven measured activation energies of eliminations from silanes, halodisilanes and germanes in the gas, r²SCAN+rVV10 with zero-point terms was off by 0.18 eV on average (8%), and missed our mark on the changes between like reactions (0.28 eV off, or about 100% of their mean size). On those molecules ωB97M-V (7%) and CCSD(T) (5%) met our marks. The highest step of one atom's removal didn't predict the measured activation energies of eight whole etches of Si and SiO₂, and missed our mark. Three of those, all by halogens or their atoms, had a stage for which no path to a stable product was found, and the other five were off by 0.8 eV on average (about 80%). These checks, and any counts of repeated searches, are from calculations in our DFT code, another code. The quickest 26 of 28 steps that were searched afresh in both codes had the same sort of outcome, though in one a search found only a part of the path. Their r²SCAN+rVV10 barriers and other energies differed by a mean 0.018 eV (under 2%), and by at most 0.05 eV but for two reaction energies (0.13 and 0.28 eV), whose searches probably found different products. The other 2 weren't compared. RPBE has no dispersion term, so can put a state that dispersion binds, as it does a large adsorbed molecule, far too high. The methods' agreement is therefore also counted without it. A value “on a cluster” is a hybrid's on the slab, corrected to the named method on a cluster that is cut from it, and so isn't independent of that hybrid's."], "members": [{"member": "HF", "r²SCAN+rVV10": -0.84, "CCSD(T) on a cluster": -0.78, "HSE06-D3(BJ)": -0.74, "rev-vdW-DF2": -0.79, "RPBE": -0.9, "ωB97M-V on a cluster": -0.81}, {"member": "H₂O", "r²SCAN+rVV10": -0.43, "HSE06-D3(BJ)": -0.37, "rev-vdW-DF2": -0.41, "RPBE": -0.43, "ωB97M-V on a cluster": -0.41}], "agreement": {"margin": 0.03, "all methods but CCSD(T) on a cluster and RPBE and ωB97M-V on a cluster": {"on_each_member's_sign": {"agree": 2, "disagree": 0}, "on_each_pair's_order": {"agree": 1, "disagree": 0}}, "all methods": {"on_each_member's_sign": {"agree": 2, "disagree": 0}, "on_each_pair's_order": {"agree": 1, "disagree": 0}}, "HSE06-D3(BJ) against r²SCAN+rVV10": {"on_each_member's_sign": {"agree": 2, "disagree": 0}, "on_each_pair's_order": {"agree": 1, "disagree": 0}, "mean_difference": 0.08, "mean_absolute_difference_as_percent_of_the_mean_size": 12.6, "mean_absolute_difference_in_changes_between_members_as_percent_of_their_mean_size": 9.8}, "rev-vdW-DF2 against r²SCAN+rVV10": {"on_each_member's_sign": {"agree": 2, "disagree": 0}, "on_each_pair's_order": {"agree": 1, "disagree": 0}, "mean_difference": 0.035, "mean_absolute_difference_as_percent_of_the_mean_size": 5.5, "mean_absolute_difference_in_changes_between_members_as_percent_of_their_mean_size": 7.3}, "RPBE against r²SCAN+rVV10": {"on_each_member's_sign": {"agree": 2, "disagree": 0}, "on_each_pair's_order": {"agree": 1, "disagree": 0}, "mean_difference": -0.03, "mean_absolute_difference_as_percent_of_the_mean_size": 4.7, "mean_absolute_difference_in_changes_between_members_as_percent_of_their_mean_size": 14.6}, "ωB97M-V on a cluster against r²SCAN+rVV10": {"on_each_member's_sign": {"agree": 2, "disagree": 0}, "on_each_pair's_order": {"agree": 1, "disagree": 0}, "mean_difference": 0.025, "mean_absolute_difference_as_percent_of_the_mean_size": 3.9, "mean_absolute_difference_in_changes_between_members_as_percent_of_their_mean_size": 2.4}}}]}